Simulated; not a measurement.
{"formula": "HfPd4Al5", "space_group": "P4/mmm", "property": "plasma frequency and Fermi velocity", "method": {"name": "r²SCAN", "program": "The DFT code and BoltzTraP2 26.3.1", "known_error": "In our tests on 28 metals, its plasma frequencies missed the measured ones by 13% in the median and were mostly too high, most of all in the magnets Fe and FeSn, at 1.7 and 2.6 times the measured."}, "notes": ["BoltzTraP2 interpolated the bands from 330 irreducible k-points. The sums over the Fermi surface are at 300 K, without spin–orbit coupling. The plasma frequency is Drude's, unscreened. All electrons are taken to have one mean free path λ, which isn't calculated. Correlations that make electrons heavier are left out."], "structure": {"cell": {"a": 3.038, "c": 16.316}, "sites": [["Hf", "1a", 0, 0, 0], ["Pd", "2g", 0, 0, 0.2174], ["Pd", "2g", 0, 0, 0.4055], ["Al", "1d", 0.5, 0.5, 0.5], ["Al", "2h", 0.5, 0.5, 0.1237], ["Al", "2h", 0.5, 0.5, 0.3116]], "relaxed_in": "r²SCAN", "starting_structure": "a calculated one from the Alexandria database"}, "values": {"plasma_frequency_eV": 5.51, "rms_fermi_velocity_1e5_m_per_s": 7.09, "resistivity_times_mean_free_path_1e-16_ohm_m2": 12.1, "lowest_plasma_frequency_eV": 4.95, "highest_plasma_frequency_eV": 5.77, "resistivity_times_mean_free_path_along_best_axis_1e-16_ohm_m2": 10.9, "resistivity_times_mean_free_path_along_worst_axis_1e-16_ohm_m2": 15.9}, "ground_state": {"method": "r²SCAN", "program": "dft", "energy_above_hull_meV_per_atom": 46, "magnetic_order": "none"}, "notes_on_the_results": {"notes": ["The plasma frequency is 5.77 eV in the ab plane and 4.95 along c, with a root mean square of 5.51. On their own k-mesh, these sums have 0.35 states per eV and atom at the Fermi level.", "The resistivity times λ is 10.9 × 10⁻¹⁶ Ω m² in the ab plane and 15.9 along c, with a harmonic mean of 12.1."]}, "run_times": {"this_property": ["r²SCAN single point with band energies (10 atoms, 324 k-points, bands at 63 k-points): 15 s on 4 vCPUs (AMD EPYC).", "r²SCAN single point with band energies, 4 runs (10 atoms, 324 k-points): from 7 s (bands at 144 k-points) to 14 s (bands at 320 k-points) on 16 vCPUs (AMD EPYC), summing to 39 s.", "BoltzTraP2, band interpolation and Boltzmann transport, 3 runs (10 atoms, 6 bands): from 8 s (330 irreducible k-points) to 10 s (144 irreducible k-points) on 4 vCPUs (AMD EPYC), summing to 28 s.", "Together these used 13 vCPU-minutes."]}}